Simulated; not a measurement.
{"formula": "PdCu2Ag", "space_group": "Cmmm", "property": "orbital make-up of the electronic states", "method": {"name": "r²SCAN, with Löwdin's projections of the states", "program": "our DFT code", "known_error": "In our tests on 61 crystals, our DFT code and VASP agreed within 0.05 eV on a centre and 1 point on a share nine times in ten, but another choice of orbitals often changes a share by 10 to 60% of itself, and typically moves a centre by 0.1 eV, or by 0.3 for an early metal's d and 0.7 for a metal's p."}, "notes": ["Our DFT code projects the states on free atoms' orbitals, made orthogonal by Löwdin's method, and our own script averages over energy, so counts and shares are approximate.", "A shell's centre is the mean energy of the middle 80% of its filled states, over all its element's atoms, and its marks are the means around their 10% and 90% points. Its count includes its share of the bonds, so a formally empty shell has one too.", "Energies are from the Fermi level, and states are counted down to −12 eV. A shell may have gaps between its marks, so its centre is a mean and needn't be a level. Weight in a distant band can pull a mark far out, and the centre too.", "Densities of states are of both spins, and are converged to about 5%, except beside narrow peaks and in dips. Those at the Fermi level are averaged over about 0.1 eV, so beside a steep edge they take in its tail."], "caution": "Some of these results are doubtful; see the notes after them.", "structure": {"cell": {"a": 5.62, "b": 6.903, "c": 2.836}, "sites": [["Pd", "2a", 0, 0, 0], ["Cu", "4f", 0.25, 0.25, 0.5], ["Ag", "2b", 0.5, 0, 0]], "relaxed_in": "r²SCAN", "starting_structure": "a calculated one from the Alexandria database"}, "values": {"filled_shells": {"Pd 4d": {"electrons_per_atom": 9.5, "centre_eV": -2.73, "lower_mark_eV": -4.8, "upper_mark_eV": -1.1}, "Cu 3d": {"electrons_per_atom": 9.8, "centre_eV": -2.35, "lower_mark_eV": -4.0, "upper_mark_eV": -1.3}, "Ag 4d": {"electrons_per_atom": 9.8, "centre_eV": -5.15, "lower_mark_eV": -6.2, "upper_mark_eV": -2.7}}, "states_at_the_fermi_level_per_eV_per_atom": 0.26, "mean_states_per_eV_per_atom_in_ranges_from_the_fermi_level": {"−1.5 to 0 eV": 0.98, "−0.3 to 0 eV": 0.28, "0 to 0.3 eV": 0.25, "0 to 1.5 eV": 0.27}, "shares_at_the_fermi_level_percent": {"Cu 3d": 21, "Pd 4d": 21, "Ag 4d": 3, "the rest": 55}, "states_at_the_fermi_level_per_eV_per_atom_of_its_element": {"Pd 4d": 0.22, "Cu 3d": 0.11, "Ag 4d": 0.028}}, "ground_state": {"method": "r²SCAN", "program": "our DFT code", "energy_above_hull_meV_per_atom": 61, "magnetic_order": "none"}, "notes_on_the_results": {"notes": ["Within 1.5 eV of the Fermi level the density of states, per eV and atom and averaged over about 0.1 eV, is highest (2.89) at the lower end of that range. Within 1.5 eV of the Fermi level it is lowest (0.24) at +0.55 eV.", "The rest of the states lies in shells that aren't named, such as most elements' outer s, or in no orbital, as between the atoms. At the Fermi level it is so large that the named shells are a poor description. Most metals' empty p shells aren't projected on, so their neighbours' counts and shares take in part of that weight."]}, "run_times": {"this_property": ["Our DFT code, r²SCAN single point with density of states (4 atoms, 768 k-points, 5,175-point k-mesh for the density of states): 37 s on 4 vCPUs (AMD EPYC)."]}}